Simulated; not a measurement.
{"formula": "Eu(OH)3", "space_group": "P6_3/m", "property": "magnetic ground state among collinear orders", "method": {"name": "r²SCAN", "program": "dft", "known_error": "On compounds whose moments are Eu's in our tests, it told rightly whether a magnet has a net moment or is an antiferromagnet in 40 of 65, gave a net moment to 25 of the 51 antiferromagnets, and gave moments to all 6 that have no magnetic order. Its competing phases and elements may have used any of our builds. Put on one zero, their energies agreed within 0.13 meV per atom in nine of ten, but about one magnetic run in fifty ended in another state."}, "notes": ["The moments are spins alone, and a site's is that within a sphere whose radius is about 0.4 of its atom's shortest bond.", "r²SCAN puts Eu's filled 4f levels too high, which narrows the gap of a compound of divalent Eu or closes it, and its volume can be 5% too small. It also binds trivalent Eu too weakly, by about 0.6 eV for each Eu atom beyond its usual error, in our test against measurement.", "Beside the open 4f shell of trivalent Ce, Eu or Yb, the gap in r²SCAN usually opens at the 4f levels, and was 4 to 8 times too narrow in our tests on five oxides."], "caution": "Some of these results are doubtful; see the notes after them.", "values": {"magnetic_order": "ferromagnetic", "kind_of_order_is_decided_in_this_method": false, "net_moment_μB_per_formula_unit": 6.0, "magnetisation_T": 1.1, "site_moments_μB": {"Eu": 5.98}, "list_of_orders_from_another_structure_or_filling": [{"order": "parallel spins", "energy_meV_per_magnetic_atom": 0}, {"order": "spins opposed in none of the Eu–Eu pairs at 3.64 Å, half at 4.09 Å, none at 4.12 Å and all at 6.33 Å", "energy_meV_per_magnetic_atom": 0.1}, {"order": "spins opposed in none of the Eu–Eu pairs at 3.64 Å, all at 4.09 Å, all at 4.12 Å and none at 6.33 Å", "energy_meV_per_magnetic_atom": 0.2}, {"order": "spins opposed in none of the Eu–Eu pairs at 3.64 Å, none at 4.09 Å, all at 4.12 Å and none at 6.33 Å", "energy_meV_per_magnetic_atom": 0.5}, {"order": "spins opposed in all of the Eu–Eu pairs at 3.64 Å, half at 4.09 Å, half at 4.12 Å and all at 6.33 Å", "energy_meV_per_magnetic_atom": 4.4}]}, "structure": {"cell": {"a": 6.36, "c": 3.643}, "sites": [["Eu", "2c", "1/3", "2/3", 0.25], ["O", "6h", 0.3935, 0.0833, 0.25], ["H", "6h", 0.2762, 0.137, 0.25]], "relaxed_in": "r²SCAN", "starting_structure": "a calculated one from the Alexandria database"}, "ground_state": {"method": "r²SCAN", "program": "dft", "energy_above_hull_meV_per_atom": 0}, "notes_on_the_results": {"notes": ["By their coarse meshes of k-points, the list's energies can be several meV off.", "The runs in the list of orders had another structure, spin state or filling of the orbitals than the ground state, so their energies don't measure the coupling of its spins.", "Learned potentials relaxed some other structures of this formula and put them higher, and DFT didn't calculate them, so one may still be lower.", "Its Eu has a moment of about 6 μB, which marks it as trivalent, or nearly so. The real trivalent ion has no moment in its ground state, since its orbital moment, which is left out here, cancels its spin. r²SCAN also puts its one empty majority-spin 4f level at or just above the Fermi level, which closes any real gap or makes it far too narrow.", "The magnetic order is undecided, since the lowest states are too close to rank with confidence. One of them has opposed spins and no net moment, and the values are for another.", "This is the lowest state found from 19 collinear starts. The list's distances and energies, per Eu, are from rougher runs with fewer k-points, on one structure close to the final one. With the two compared states relaxed and with the full k-points, the best other state (spins opposed in none of the pairs at 3.64 Å, none at 4.09 Å, all at 4.12 Å and none at 6.33 Å) lies 0.2 meV per Eu higher. In the rougher runs, an opposed order at +0.2 meV per Eu has a gap in r²SCAN that is 0.19 eV wider than parallel spins'. The list leaves out further states, from +4.5 up.", "Parallel spins gain 160 meV per Eu on leaving the crystal's symmetry, under which the electrons share a degenerate level's orbitals equally. That comes from filling some of those orbitals rather than others, together with the distortion, and mostly from the filling if the atoms hardly move.", "Spin–orbit coupling, which the search of orders leaves out, splits an f shell's levels by itself, so the real crystal may gain nothing by distorting.", "A distortion to a lower symmetry strains the crystal by up to 0.5% and shifts atoms by up to 0.04 Å, which is averaged out in the structure that is given. Before that averaging, Eu has 9 O at 2.45 to 2.49 Å."]}}